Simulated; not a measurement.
{"formula": "CoCl2", "space_group": "R-3m", "property": "the gap and the moments in a hybrid functional", "method": {"name": "a hybrid functional, starting from the crystal as relaxed in r²SCAN+U+rVV10 (U = 2.3 eV on Co)", "program": "dft", "settings": {"hybrid": "r2SCANh"}, "run_in": "r²SCANh", "as_run": ["The DFT code calculated the crystal as relaxed in r²SCAN+U+rVV10, with no atom moved and in its magnetic order, in r²SCANh, which has 10% exact exchange at every range, with the rest of exchange and correlation from r²SCAN."], "in_general": "Bands and any moments are made self-consistent in the hybrid from the ground state's magnetic order, with atoms held and without spin–orbit coupling. The less a crystal screens, the more exact exchange it needs. In our tests against 125 nonmagnetic solids' measured gaps, HSE06 was mostly nearer where PBE0 gave under 5 eV, which averaged 0.5 too wide. PBE0 was nearer above. Beyond 6.5 eV both fell short. The DFT code gives the levels and the moments, and our own scripts find the band edges among them."}, "structure": {"cell": {"a": 3.555, "c": 17.177}, "sites": [["Co", "3a", 0, 0, 0], ["Cl", "6c", 0, 0, 0.2559]], "relaxed_in": "r²SCAN+U+rVV10 (U = 2.3 eV on Co)", "starting_structure": "a measured one from the Crystallography Open Database"}, "values": {"band_gap_by_r²SCANh_in_eV": 3.4}, "notes_on_the_results": {"notes": ["The DFT code calculated the crystal as relaxed in r²SCAN+U+rVV10, with no atom moved and in its magnetic order, in r²SCANh, which has 10% exact exchange at every range, with the rest of exchange and correlation from r²SCAN.", "Band gap (r²SCANh): 3.40 eV, indirect. The least direct gap is 3.46 eV. That is in the zone of the magnetic cell, which is twice as large as the crystal's primitive cell and folds its bands. r²SCAN+U+rVV10's own gap is 3.16 eV, and its least direct gap is 3.21 eV.", "Moments in r²SCANh: Co 2.66 (2.67 before) μB, with a net moment of 0.00 μB per formula unit."]}, "run_times": {"this_calculation": ["r²SCANh single point with band energies, 2 runs (6 atoms, 49 k-points, bands at 4 k-points, spin-polarised): 34 to 36 s each on 16 vCPUs.", "PBEsol+U single point, 2 runs (6 atoms, 16 k-points, spin-polarised): 2 to 3 s each on 4 vCPUs (Intel Xeon).", "PBEsol+U search for the lowest filling of the orbitals (6 atoms, 16 k-points, spin-polarised, light settings): 6 s on 4 vCPUs (Intel Xeon).", "Together these used 19 vCPU-minutes."]}}